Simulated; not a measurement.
{"formula": "TlTiO(PO4)", "space_group": "Pna2_1", "property": "the electronic and static permittivities, Born charges and optical vibrations at Γ", "method": {"name": "the dielectric response, starting from the crystal as relaxed in HSE06", "program": "our DFT code", "run_in": "HSE06", "by_quantity": ["birefringence: HSE06, of the electrons alone, at long wavelengths; in size", "refractive index: HSE06, of the electrons alone, at long wavelengths"], "in_general": "Perturbation theory gives the electronic permittivity and, except in most magnets, the Born charges. Where it can't take the ground state's functional, another stands in. Harmonic vibrations give the ions' part. Against measurements, r²SCAN's electronic permittivity was typically 5% off (HSE06's 2%), at worst 31% high or 66% low, and the top frequency 3%. Across 120 crystals, r²SCAN's static permittivity was typically 4% off below 20, and 21% above. Our DFT code gives the electrons' response and force constants. A repeat uses VASP. Our own scripts take slopes where runs give only forces or Berry phases, impose symmetry and sum rules, find the modes, and apply Gonze and Lee's formulas.", "caveats": ["Our DFT code calculated the response to a field and the vibrations at Γ by perturbation theory in HSE06, for the relaxed crystal. The force constants come from a coarser k-mesh than usual, and are corrected by the change that r²SCAN shows between the two. The field's k-mesh was a little too coarse. So the response is corrected by two thirds of the change that r²SCAN shows from that mesh to a converged one, since HSE06's electronic permittivity changed by about that share in our tests.", "Those differ slightly, which adds to the error of any difference between the runs, and can by itself fail a check."]}, "values": {"electronic_permittivity": 3.86, "static_permittivity": 22.3, "refractive_index": 1.964, "birefringence": 0.056, "lowest_optical_vibration_at_Γ_in_cm⁻¹": 25, "highest_vibration_at_Γ_without_the_longitudinal_shift_in_cm⁻¹": 1122, "highest_vibration_at_Γ_with_the_longitudinal_shift_in_cm⁻¹": 1131}, "structure": {"cell": {"a": 12.985, "b": 6.514, "c": 10.565}, "sites": [["Tl", "4a", 0.1021, 0.1936, 0], ["Tl", "4a", 0.1157, 0.7896, 0.2443], ["Ti", "4a", 0.1305, 0.5, 0.5736], ["Ti", "4a", 0.246, 0.7658, 0.8238], ["P", "4a", 0.0009, 0.3382, 0.3169], ["P", "4a", 0.1813, 0.0046, 0.565], ["O", "4a", 0.0142, 0.5385, 0.6931], ["O", "4a", 0.0147, 0.485, 0.4282], ["O", "4a", 0.0946, 0.7989, 0.8381], ["O", "4a", 0.0988, 0.208, 0.2987], ["O", "4a", 0.1154, 0.1948, 0.592], ["O", "4a", 0.1162, 0.8141, 0.5355], ["O", "4a", 0.2227, 0.4602, 0.4357], ["O", "4a", 0.2224, 0.5504, 0.6893], ["O", "4a", 0.2491, 0.4612, 0.1801], ["O", "4a", 0.2475, 0.5459, 0.9505]], "relaxed_in": "HSE06", "starting_structure": "a measured one from the Crystallography Open Database"}, "notes_on_the_results": {"notes": ["Our DFT code calculated the response to a field and the vibrations at Γ by perturbation theory in HSE06, for the relaxed crystal. The force constants come from a coarser k-mesh than usual, and are corrected by the change that r²SCAN shows between the two. The field's k-mesh was a little too coarse. So the response is corrected by two thirds of the change that r²SCAN shows from that mesh to a converged one, since HSE06's electronic permittivity changed by about that share in our tests. Uncorrected, its mean is 3.82.", "Electronic permittivity ε∞, with the ions held: 3.75 along a, 3.85 along b and 3.97 along c, with a mean of 3.86. Well below the gap and above the vibrations, the mean gives a refractive index of 1.964, and the birefringence is 0.056.", "Born charges in e, as means over directions, with their range over an element's sites: Tl +1.81 to +1.82, Ti +5.55 to +5.86, P +4.17 to +4.30, O −2.84 to −2.08.", "Static permittivity, with the ions free and the cell held: 17.5 along a, 20.2 along b and 29.2 along c, with a mean of 22.3. Of the 18.4 that the ions add to the mean, 1.53 comes from the vibration at 70 cm⁻¹ (kinetic energy 52% Tl, 27% O and 12% Ti). The lowest vibration that adds 0.1 or more is at 29 cm⁻¹ (88% Tl), and adds 1.02. The polar vibrations' mean frequency, weighted by what each adds and taken over inverse squares, is 73 cm⁻¹.", "Optical vibrations at Γ, without the longitudinal shift, run from 25 to 1122 cm⁻¹, and number 189. The lowest one's kinetic energy is 98% Tl, and the highest one's 64% O and 34% P. With the field that a long polar wave brings, the highest frequency in any direction is 1131 cm⁻¹."]}, "run_times": {"this_calculation": ["Our DFT code, HSE06 DFPT Γ-point phonons with their ground state (64 atoms, 4 k-points): 32 min on 32 vCPUs (AMD EPYC).", "Our DFT code, r²SCAN DFPT Γ-point phonons with their ground state, 2 runs (64 atoms): 3.2 min (4 k-points) and 6.9 min (12 k-points) on 16 vCPUs.", "Our DFT code, HSE06 single point (64 atoms, 4 k-points): 67 s on 16 vCPUs (Intel Xeon).", "Our DFT code, HSE06 DFPT permittivity and Born charges with their ground state (64 atoms, 4 k-points): 18 min on 32 vCPUs (AMD EPYC).", "Our DFT code, r²SCAN DFPT permittivity and Born charges with their ground state (64 atoms, 4 k-points): 7.4 min on 16 vCPUs (Intel Xeon).", "Our DFT code, r²SCAN DFPT permittivity and Born charges with their ground state (64 atoms, 12 k-points, further k-points of its own for the field's response): 81 s on 16 vCPUs (Intel Xeon).", "Together these used 32 vCPU-hours."]}}